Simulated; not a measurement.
{"step": "NH3* + O* → NH2* + OH*", "covered_by": "CN*, 7 in the cell, or 6.8 a nm²", "face": "Ir(111)", "about": "Part of a network of reactions for the thermal atomic layer deposition of Ir on itself. The slab was cut from the crystal at rev-vdW-DF2's lattice (a = 3.859 Å), and is 11.1 Å thick, with its lowest 67% of atoms held. In rev-vdW-DF2's tests of this slab with Cl, CO and an adatom, a finer k-mesh than the energies' moved an energy of adsorption by up to 0.02 eV (1.0%), a wider cell (where the site was the same) by 0.05 eV (2.3%), and more held layers by 0.06 eV (2.9%), where the percentages are of those energies' mean size.", "method": "Plane-wave PAW DFT in our DFT code. rev-vdW-DF2 made the structures and vibrations, from starts that learned potentials proposed, and r²SCAN+rVV10, optB88-vdW and RPBE are single points on those structures. optB88-vdW is close kin to rev-vdW-DF2, so their agreement shows little. RPBE has no dispersion, so it binds large fragments too weakly, to the slab and to each other. A star marks what is adsorbed. Energies are electronic, with no zero-point energy unless they say so. PET-MAD ran with D3 dispersion. The slab is Ir96, with its lowest 64 atoms held, in a cell of 1.03 nm² by 27.5 Å, with a dipole correction. Its k-mesh is 2×2 shifted for structures and 3×3 shifted for energies, which are extrapolated from a Gaussian smearing of 0.2 eV. Each energy had a search for lower electronic states. rev-vdW-DF2's also tested for a magnet, and the other methods have spin only where it found one. In a bond or a structure the slab's atoms are marked (s) and the layer's (l), and z is from the slab's highest atom under the layer alone. Atoms count as bonded within 1.22 times the sum of their covalent radii plus 0.1 Å, and hollows of different stacking aren't told apart. Wavenumbers are with the slab held still, so by the reduced mass the stretch of a bond to one of its atoms is too low, by up to about half where that atom is much the lighter. The layer is held still too, so the stretch of a heavy atom's bond to one of its light atoms can be several times too low. The layer's copies are spectators, and whatever the equation names is added to them. Every structure has that same count, which stay whole on the slab but are arranged anew, and its energy is taken against the layer alone, as its own search arranged it, which needn't be the lowest way. What is added can squeeze the spectators into the rest of a small cell, which can cost more than on a wide face at this coverage. Only a metal atom that is added, bare or in a complex, may bond to spectators, and not if one of its ligands is their like. Any other bond to one counts as another species, and so as another step. Whether such a layer would form, or last at a process's temperature, isn't tested here. Each reactant and product is at its lowest found, in a cell of its own with the whole layer.", "the_layer_alone_in_rev-vdW-DF2": {"copies_by_their_bonds": {"C to 2 Ir; N to 1 Ir": 6, "C to 1 Ir": 1}}, "search": "The learned potential PET-MAD began 18 scans and 40 guesses with the bonds half made, tried tops in 64 further arrangements of the spectators, and refined the lowest. DFT tried 3 of its lowest paths, and a lower one may exist. Moves between sites, of the spectators too, are taken to be faster than the step.", "known_errors": ["Against 15 barriers of small molecules on Ru, Rh, Ir and NiAl, derived from measurements (three are those of functionals that match molecular beams, one of them RPBE), the mean absolute error was 0.41 eV (46% of the mean size) in rev-vdW-DF2, 0.50 (55%) in r²SCAN+rVV10, 0.35 (39%) in optB88-vdW and 0.16 (18%) in RPBE. On average rev-vdW-DF2 put the 7 from the gas 0.56 eV (77%) too low, the 5 splittings on the surface 0.29 eV (31%) too low and the 3 recombinations 0.28 eV (22%) too high. In rev-vdW-DF2, 29 differences between them of over 0.2 eV (0.87 on average) were 58% off, and 86% had the right sign. So rev-vdW-DF2 missed our pass mark (0.2 eV and 25%, with differences under 50% off and 85% right in sign). RPBE met it. Trends between faces are barely tested. No measured case had a halogen, a precursor or a large ligand, or was on Mo or a silicide.", "That check is of clean faces. Among spectators only two values were checked, water's binding among O on Ru and CO's barrier to burning among O on Rh (with 0.44 of a layer, against the measured 0.5), and the mean absolute error was 0.18 eV (20% of the mean size) in rev-vdW-DF2, 0.33 (37%) in r²SCAN+rVV10, 0.18 (21%) in optB88-vdW and 0.27 (30%) in RPBE. These are too few for a pass.", "A lower arrangement may exist. A fragment that is no step's reactant has seldom had such a start.", "Of 161 random states and tops on covered faces, a search twice as long from another seed found one lower by over 0.1 eV for 29 (18%), by 1.12 eV at most, and only a higher one for 25. It found one for 1 of the 2 that had none.", "In 14 random cases with no spin in the narrower cells, VASP's r²SCAN+rVV10 gave the saddles' heights over their two ends within 0.008 eV of this program's on average (1.0% of their mean size), and 0.04 eV at worst."], "outcome": "The top is a saddle that was converged on DFT's forces, with a negative curvature along its mode. DFT relaxations from its two sides gave the structures before and after it. Those could stop at 0.05 eV/Å, so either may be a shelf and no true minimum.", "top_above_the_reactants_eV": {"covered": {"rev-vdW-DF2": 1.41, "r²SCAN+rVV10": 1.5, "optB88-vdW": 1.5, "RPBE": 1.6, "range": "0.19 eV, 13% of their mean size (0.09 eV without RPBE)"}, "clean": {"rev-vdW-DF2": 1.03, "r²SCAN+rVV10": 1.13, "optB88-vdW": 1.02, "RPBE": 0.96}}, "top_above_the_products_eV": {"covered": {"rev-vdW-DF2": 0.52, "r²SCAN+rVV10": 0.69, "optB88-vdW": 0.5, "RPBE": 0.46, "range": "0.23 eV, 42% of their mean size (0.19 eV without RPBE)"}, "clean": {"rev-vdW-DF2": 0.47, "r²SCAN+rVV10": 0.59, "optB88-vdW": 0.43, "RPBE": 0.32}}, "reaction_energy_eV": {"covered": {"rev-vdW-DF2": 0.89, "r²SCAN+rVV10": 0.82, "optB88-vdW": 1.0, "RPBE": 1.13, "range": "0.31 eV, 32% of their mean size (0.18 eV without RPBE)", "signs": "agree"}, "clean": {"rev-vdW-DF2": 0.56, "r²SCAN+rVV10": 0.54, "optB88-vdW": 0.59, "RPBE": 0.64}}, "rise_of_the_top_from_the_clean_face_eV": {"rev-vdW-DF2": 0.25, "r²SCAN+rVV10": 0.51, "optB88-vdW": 0.16, "RPBE": 0.35, "range": "0.35 eV, 110% of their mean size (0.35 eV without RPBE)", "signs": "agree"}, "rates": {"about": "By transition-state theory, at kT/h over the highest in free energy of the top and the two sides, with no tunnelling, diffusion or count of equivalent paths. Where two fragments meet, a constant is per site, and is to be multiplied by both coverages. The adsorbate's atoms vibrate harmonically on a rigid slab, with imaginary modes and those under 50 cm⁻¹ raised to that, which understates the entropy of what is loosely bound. They leave out the layer's own vibrations and the entropy of its arrangements.", "°C": [200, 300, 400], "forward": {"rev-vdW-DF2_zero_point_change_to_the_top_eV": -0.12, "rev-vdW-DF2_prefactor_over_the_top_at_300_°C_per_s": "1.9e+13", "log10_rate_constant_per_s": {"rev-vdW-DF2": [-0.6, 1.9, 3.7], "r²SCAN+rVV10": [-1.6, 1.1, 3.0], "optB88-vdW": [-1.6, 1.1, 3.0], "RPBE": [-2.6, 0.3, 2.3], "range": [2.0, 1.6, 1.4], "range_without_RPBE": [1.0, 0.8, 0.7]}}, "backward": {"rev-vdW-DF2_zero_point_change_to_the_top_eV": -0.07, "rev-vdW-DF2_prefactor_over_the_top_at_300_°C_per_s": "2.0e+13", "log10_rate_constant_per_s": {"rev-vdW-DF2": [8.4, 9.3, 10.0], "r²SCAN+rVV10": [6.6, 7.9, 8.8], "optB88-vdW": [8.6, 9.5, 10.1], "RPBE": [9.0, 9.9, 10.5], "range": [2.4, 2.0, 1.7], "range_without_RPBE": [2.0, 1.6, 1.3]}}}, "in_rev-vdW-DF2": {"apart": {"NH3*": "N to 1 Ir", "O*": "O to 3 Ir", "NH2*": "N to 2 Ir", "OH*": "O to 1 Ir"}, "along_the_path": {"before": {"eV_against_the_top_on_the_structures_mesh": -0.64, "parting_N1–H4_Å": 1.04, "forming_H4–O5_Å": 1.87, "bonded": "N to 1 Ir; O to 1 Ir"}, "top": {"eV_against_the_top_on_the_structures_mesh": 0.0, "parting_N1–H4_Å": 2.19, "forming_H4–O5_Å": 0.99, "bonded": "N to 1 Ir; O to 1 Ir"}, "after": {"eV_against_the_top_on_the_structures_mesh": -0.03, "parting_N1–H4_Å": 2.62, "forming_H4–O5_Å": 0.99, "bonded": "N to 1 Ir; O to 1 Ir"}}, "at_the_top": {"bonds_to_the_slab_Å": {"N1–Ir(s)": [1.92], "O5–Ir(s)": [1.93]}, "own_bonds_Å": {"N1–H2": 1.03, "N1–H3": 1.03, "H4–O5": 0.99}, "bader_charge_e": -0.31, "bader_charges_e": {"N1": -0.92, "H2": 0.44, "H3": 0.45, "H4": 0.57, "O5": -0.85}, "work_function_eV": {"the_layer_alone": 7.6, "with_it": 7.89}, "wavenumbers_cm-1": "288i 200 219 229 249 366 556 589 650 871 939 1493 3252 3401 3421", "to_the_nearest_spectators_Å": ["H3–N(l) 2.09", "H4–N(l) 2.19", "H2–N(l) 2.36"], "structure_Å": "N1 0.00 0.00 1.95; H2 0.01 0.88 2.49; H3 -0.38 -0.81 2.47; H4 2.13 -0.37 2.31; O5 2.84 0.17 1.88; Ir(s) 0.05 0.02 0.04; Ir(s) 2.81 0.03 -0.04; N(l) -1.86 -2.26 2.19; N(l) 2.02 -2.56 2.15; N(l) -1.87 2.27 2.17"}}, "run_times": ["a search for a fragment's layers with the learned potential PET-MAD (132 atoms): 5,350 s on 16 vCPUs (AMD EPYC).", "anneals by molecular dynamics, and relaxations with a learned potential, and not DFT (110 atoms): 112 s on one shared H100.", "relaxations with a learned potential, and not DFT (110 atoms): 2 s on one shared H100.", "rev-vdW-DF2 relaxation of a slab in our DFT code, 5 runs (110 atoms): 85 to 209 s each on 16 vCPUs (AMD EPYC).", "rev-vdW-DF2 single point on a slab in our DFT code, with a search for lower electronic states, 3 runs (110 to 115 atoms): 212 to 1,022 s each on 16 vCPUs (AMD EPYC, Intel Xeon).", "a search for a fragment's poses with the learned potential PET-MAD (100 atoms): 77 s on 16 vCPUs (AMD EPYC).", "a search for a step's saddles with the learned potential PET-MAD, 2 runs (101 to 115 atoms): 1,112 to 4,085 s each on 16 vCPUs (AMD EPYC).", "a search for a fragment's poses among spectators with the learned potential PET-MAD (114 atoms): 560 s on 16 vCPUs (Intel Xeon).", "rev-vdW-DF2 search for a saddle and its ends in our DFT code, with the learned potential PET-MAD choosing the steps (115 atoms): 1,579 s on 16 vCPUs (Intel Xeon).", "r²SCAN+rVV10 single point on a slab in our DFT code, with a search for lower electronic states, 2 runs (110 to 115 atoms): 251 to 400 s each on 16 vCPUs (AMD EPYC, Intel Xeon).", "optB88-vdW single point on a slab in our DFT code, with a search for lower electronic states, 2 runs (110 to 115 atoms): 66 to 100 s each on 16 vCPUs (AMD EPYC).", "RPBE single point on a slab in our DFT code, with a search for lower electronic states, 2 runs (110 to 115 atoms): 61 to 72 s each on 16 vCPUs (AMD EPYC).", "rev-vdW-DF2 force constants of an adsorbate by finite differences in our DFT code (115 atoms): 1,574 s on 16 vCPUs (Intel Xeon)."]}